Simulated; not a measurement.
{"formula": "Cu5PdS4", "space_group": "Pmmn", "property": "optical response and colour of a metal", "method": {"name": "r²SCAN", "program": "dft", "known_error": "In our tests on 21 metals, its reflectance near 633 nm missed the measured one by 4 percentage points in the median, but by 19 to 28 in copper, TiN and AuAl₂, and in an earlier test by 38 in VN."}, "notes": ["The spectrum is that of independent particles, without local fields or spin–orbit coupling. The free electrons' damping isn't calculated, but taken as 0.1 eV. The transitions between bands are smeared by 0.1 eV, and their lifetimes, which would smooth peaks and dips, are left out.", "A reflectance is a flat surface's at normal incidence, and the colour is that of its mirror reflection in daylight. They and ε are means over polarisations. The film is free-standing and has that mean ε, and the sunlight is AM1.5G. The sphere is far smaller than the wavelength, and a value for a range is a mean over photon energy. The dip is the lowest clear local minimum from 390 to 750 nm, and its place is only rough.", "r²SCAN puts the filled d bands of Cu too high, so any transitions from them begin too low, in a true metal by some tenths of an eV.", "The lowest plasmon is taken as the first energy at which ε₁ rises through zero with an ε₂ under 2, or under 5 if that zero is sharp. The strongest peak of energy loss can lie far higher. Over 8 eV ε₁ often grazes zero, so the plasmon can be many eV wide, and another zero could have counted. Its energy hasn't been tested against measurement."], "values": {"unscreened_plasma_energy_of_free_electrons_eV": 2.91, "least_unscreened_plasma_energy_over_polarisations_eV": 2.6, "polarisation_of_plasmon_and_onset": "along a", "lowest_plasmon_eV": 18.62, "interband_onset_eV": null, "reflectance_percent": {"450 nm": 22, "550 nm": 20, "633 nm": 34, "650 nm": 37}, "permittivity_at_633_nm": {"ε1": -0.44, "ε2": 4.5}, "dip_in_reflectance": {"wavelength_nm": 520, "reflectance_percent": 18}, "interband_ε2": {"0.5 eV": 38, "0.75 eV": 25, "1 eV": 20, "1.25 eV": 18, "1.5 eV": 8.7, "2 eV": 4.2, "3 eV": 4.8, "5 eV": 8.3}, "plasmonic_quality_−ε1/ε2_at_633_nm": 0.1, "colour_CIELAB": {"L*": 55, "a*": 16, "b*": 2, "C*": 16}, "sunlight_absorbed_by_an_opaque_piece_percent": 56, "daylight_through_a_10_nm_film_percent": 69, "width_of_hyperbolic_range_eV": 0.0, "absorption_of_a_small_sphere_in_water_um2_per_um3": {"400 to 700 nm": 20, "700 to 1350 nm": 13}, "mean_interband_ε2_from_800_to_2500_nm": 20}, "structure": {"origin_choice": 2, "cell": {"a": 7.304, "b": 8.234, "c": 5.266}, "sites": [["Cu", "2a", 0.25, 0.25, 0.2386], ["Cu", "8g", 0.0577, 0.5773, 0.2781], ["Pd", "2b", 0.25, 0.75, 0.6357], ["S", "4e", 0.25, 0.0411, 0.5597], ["S", "4f", 0.5139, 0.25, 0.0367]], "relaxed_in": "r²SCAN", "starting_structure": "a calculated one from the Alexandria database"}, "ground_state": {"method": "r²SCAN", "program": "dft", "energy_above_hull_meV_per_atom": 90, "magnetic_order": "none"}, "notes_on_the_results": {"notes": ["The free electrons' plasma energy is 2.91 eV (3.2 along a, 2.9 along b and 2.6 along c). The plasmon is given for light polarised along a, where the crystal conducts best. That polarisation's ε₁ first rises through zero at 2.24 eV, but with an ε₂ of 2.5 that is too damped to count as a plasmon. With such a loss a zero counts only if its width is under a fifth of its energy, and this one's width is 0.52 eV. The lowest zero that is sharp, or has little loss, is the plasmon at 18.62 eV.", "Up to 8 eV, the mean ε₂ of the transitions between bands has a local peak of 9.0 at 4.8 eV. For light polarised along a, the ε₂ of the transitions between bands is already over 1 at 0.3 eV, the lowest energy that is looked at, so no onset is given. A clear window, in which it stays under 1 just above the plasmon, is looked for only where the plasmon lies under 5 eV.", "At 633 nm, by axis, ε is −2.9 + 3.7i along a, 0.88 + 2.7i along b and 0.65 + 7.2i along c. Depending on the polarisation, it reflects 50% along a, 17% along b and 35% along c, a contrast of 33 points.", "Between 0.5 and 5 eV, a small sphere of it in water absorbs with its most prominent peak at 1.86 eV, where its cross-section for each volume is 33 μm² per μm³ and ε is −3.9 + 4.2i for the polarisation that absorbs most. By 5 eV that cross-section has risen further, to 47. The sphere's plasmon needs ε₁ near −3.5 and a small ε₂.", "From 1.68 eV to 2.23 eV, ε₁ is negative for one polarisation and positive for another, and that is the widest of several such stretches. But to count as hyperbolic it has to be larger in size than ε₂ in both, and no such range is 0.05 eV wide. Within that stretch it comes nearest at 2.02 eV, where ε is −2.2 + 3.3i along a, 1.7 + 2.6i along b and 0.47 + 6.7i along c."]}, "run_times": {"this_property": ["r²SCAN single point with independent-particle optics (20 atoms, 200 k-points, 100-point k-mesh for the optics, 244 bands, k·p interpolation between the k-points): 1.9 min on 16 vCPUs (Intel Xeon)."]}}